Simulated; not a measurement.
{"formula": "Sb2O3", "space_group": "Pccn", "property": "point defect", "of": {"defect": "interstitial Li"}, "method": {"name": "r²SCAN supercell at one k-point, searched from several starting structures in PBEsol, corrected for its size, and set against HSE06's band edges", "program": "VASP 6.6.1, with our DFT code for the band edges and the permittivity, and pydefect 0.10.1 for the correction"}, "notes": ["Only its likeliest places were calculated, so a lower one may have been missed. Only the nearest neighbours are listed, so longer bonds may be left out. HSE06 often makes so wide a gap too narrow, by a few tenths of an eV or, in the widest, by over 2 eV, so levels may lie further from one edge or both than is given, and one just inside the true gap may be missed. The edges' error also passes into the formation energies of charged states, and of those with a shallow or localised carrier.", "The remaining notes are on the crystal's structure and ground state.", "The gap in r²SCAN is typically 20 to 30% too narrow, by our tests."], "caution": "Some of these results are doubtful; see the notes after them.", "values": {"host_band_gap_eV": 3.19, "stable_charges": [1, 0], "further_charges_may_be_stable": true, "transition_levels": [{"charges": "+1/0", "above_valence_band_eV": null, "below_conduction_band_eV": null}], "formation_energy_with_fermi_level_at_valence_band_top_eV": {"+1": -0.8, "0": null}, "formation_energy_with_fermi_level_in_mid_gap_eV": 0.8, "growth_for_these_energies": {"favours_the_defect": "most", "chemical_potentials_from_elements_at_0_K_eV": {"Li": -2.35}, "in_equilibrium_with": ["elemental Sb", "solid Li₂Sb₄O₇ (structure by analogy)"]}, "unpaired_electrons": {"+1": 0, "0": 1}}, "structure": {"cell": {"a": 5.029, "b": 12.519, "c": 5.438}, "sites": [["Sb", "8e", 0.0465, 0.1274, 0.1786], ["O", "4c", 0.25, 0.25, 0.0247], ["O", "8e", 0.152, 0.0592, 0.8567]], "relaxed_in": "r²SCAN", "starting_structure": "a measured one from the Crystallography Open Database"}, "ground_state": {"method": "r²SCAN", "program": "our DFT code", "energy_above_hull_meV_per_atom": 0, "magnetic_order": "none"}, "notes_on_the_results": {"notes": ["Charges from +1 to −1 were calculated, in a supercell of 80 atoms whose images lie 10.9 Å apart. There, at one mean-value k-point, away from Γ, VASP relaxed nine defect structures with PBEsol, and then, with r²SCAN, the best at each charge that the defect held. A relaxation stops, often at its first step in the second functional, once it is predicted to gain under 4 meV more in the first or 8 meV in the second, and that gain is counted. One that runs out of steps may have up to 50 meV left. The size correction (after Kumagai and Oba) uses a static permittivity taken as 13 to over 200 by axis. In our DFT code's perturbation theory with r²SCAN a polar vibration is too near zero in frequency to fix the permittivity, and that vibration is taken as real and very soft.", "Aligned by the mean electrostatic potential, HSE06's valence-band top lies 0.38 eV below r²SCAN's, and its conduction-band bottom 0.20 eV above r²SCAN's, whose gap is 2.61 eV with the supercell's settings. These values leave out spin–orbit coupling, which hardly changes the ground state's gap. Unless it is said below, a deep level stays put while those edges move, so its depth changes by that edge's shift.", "It isn't known whether the defect can turn negative.", "At a charge of +1, it has 4 O at 1.94 to 2.07 Å. At a charge of 0 the defect has the localised electron. 46% of its orbital is on one Sb, with 8% on another Sb and 8% on one O nearby. The first Sb's 4 bonds to O, of 1.96 to 2.50 Å, change by between −0.01 and +0.82 Å. The Sb moves 0.60 Å relative to those neighbours. A bond forms between one O and one Sb, which close from 2.78 to 2.20 Å. A bond breaks between one O and one Sb, which part from 2.02 to 2.84 Å.", "From its element at 0 K, whatever else that would form, it costs 2.35 eV less.", "The following capture's numbers are only for information, and aren't settled, since the energy of one of its two charges isn't. At a charge of 0 the defect can capture a hole from the valence-band top, which frees 2.69 eV. The atoms then move, by 10.0 amu^½ Å in mass-weighted distance, and give 1.81 eV to phonons, so the emission peaks at 0.88 eV. Of that relaxation, 0.34 eV is the correction for the cell's size, mostly for the ions' polarisation beyond it. The motion and its forces are only those within the cell. By the forces that set off that motion, the phonons' mean energy is 29 meV, and so the Huang–Rhys factor is 62. That makes the band 0.54 eV wide at half its height in the cold, and 0.76 eV at 300 K. The two states' parabolas cross 0.11 eV up, which is the classical barrier to capture without light. Any error in HSE06's gap passes into these energies.", "These further numbers aren't settled. A state at a charge of −1 isn't counted, since this method can't put a further, loosely held electron on the same footing as the trapped first one. If it is counted, then by r²SCAN's own states, at +1 and −1, without the trapped one, (+1/−1) lies 0.01 eV below the conduction-band bottom.", "At a charge of 0 the electron is loosely trapped. In our tests such ones came out up to 1.1 eV deeper than in HSE06, so that charge's energy and levels aren't settled.", "These numbers aren't settled, and are only for information. With the Fermi level at the valence-band top, the formation energy came out at 1.89 eV at a charge of 0. A localised carrier's energy is from an orbital of the distorted cell without it, and moves with its band edge from r²SCAN to HSE06. Counted from the valence-band top, the runs put the level (+1/0) at 2.69 eV.", "O₂ is taken as no richer than at 1000 K and 1 bar, and all else is at 0 K. With the Fermi level less than 0.80 eV above the valence-band top its energy is below zero, so it would form until it had pushed the Fermi level back.", "Another form of this crystal is 2 meV per atom lower, so this one may be unstable to a distortion that this supercell can't hold."], "on_the_method": {"known_error": "This sort of defect wasn't checked systematically, but donors' levels deeper than 0.1 eV were 0.4 eV from measured ones on average, and anion vacancies' 0.6 eV; formation energies were 0.5 eV off for Schottky and Frenkel pairs, nearly all in halides, and a like calculation of neutral oxygen vacancies was 0.8 eV off."}}, "run_times": {"this_property": ["Our DFT code, r²SCAN single point, 2 runs (20 atoms): 15 s (36 k-points) and 28 s (120 k-points) on 4 vCPUs (AMD EPYC).", "Our DFT code, HSE06 single point (20 atoms, 36 k-points): 77 s on 16 vCPUs (AMD EPYC).", "Our DFT code, r²SCAN single point with band energies (20 atoms, 64 k-points, bands at 4 k-points): 23 s on 4 vCPUs (AMD EPYC).", "Our DFT code, r²SCAN DFPT Γ-point phonons, permittivity and Born charges with their ground state (20 atoms, 48 k-points, further k-points of its own for the field's response): 67 s on 16 vCPUs (AMD EPYC).", "Our DFT code, r²SCAN DFPT Γ-point phonons with their ground state (20 atoms, 160 k-points): 1.9 min on 16 vCPUs (AMD EPYC).", "pydefect, finite-size charge corrections, 15 runs: 2 to 4 s each on 4 vCPUs (Intel Xeon), summing to 45 s.", "Its runs, timed or not, include those on the perfect crystal, and any on an element, but not those behind its hull of competing phases."]}}